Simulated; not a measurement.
{"formula": "EuZn2P2", "space_group": "P-3m1", "property": "sound speeds, the Debye temperature, and rough estimates of the thermal conductivity", "method": {"name": "Christoffel's equation for sound, starting from the crystal as relaxed in BEEF-vdW", "program": "VASP 6.6.1", "run_in": "BEEF-vdW", "by_quantity": ["Debye temperature, longitudinal speed of sound, transverse speed of sound: BEEF-vdW, from the elastic constants"], "in_general": "The elastic constants, from strained cells in the ground state's own method, give the speeds and the Debye temperature. Cahill's model gives the conductivity of a glass, and Slack's formula a rough one for the crystal, with no scattering calculated and the anharmonicity guessed from Poisson's ratio. In our test on 51 measured crystals, with r²SCAN's elastic constants, Slack's was typically off by a factor of 2.6, either way. The ground state's own program gives the stresses. Our own scripts fit the elastic constants to them, and apply the published formulas."}, "values": {"longitudinal_sound_speed_of_a_polycrystal_in_km/s": 4.56, "shear_sound_speed_of_a_polycrystal_in_km/s": 2.71, "Debye_mean_of_the_sound_speeds_in_km/s": 2.99, "highest_sound_speed_in_any_direction_in_km/s": 4.85, "lowest_sound_speed_in_any_direction_in_km/s": 2.45, "acoustic_impedance_of_a_polycrystal_in_MRayl": 25.6, "Debye_temperature_from_the_elastic_constants_in_K": 326, "least_lattice_thermal_conductivity_at_300_K_by_Cahill's_model_in_W/(m_K)": 0.69, "lattice_thermal_conductivity_at_300_K_by_Slack's_formula_in_W/(m_K)": null}, "structure": {"cell": {"a": 4.108, "c": 6.963}, "sites": [["Eu", "1a", 0, 0, 0], ["Zn", "2d", "1/3", "2/3", 0.3671], ["P", "2d", "1/3", "2/3", 0.7318]], "relaxed_in": "BEEF-vdW", "starting_structure": "a calculated one from the Materials Project"}, "notes_on_the_results": {"notes": ["Sound, from the elastic constants by VASP's BEEF-vdW: in a polycrystal 4.56 km/s lengthwise and 2.71 in shear, from a bulk modulus of 62.0 GPa, a shear modulus of 41.2 GPa and a density of 5.62 g/cm³. Its acoustic impedance is 25.6 MRayl.", "The three waves' speeds in km/s are 4.76, 3.05 and 2.45 along a; 4.33, 2.58 and 2.58 along c. Over all directions they range from 2.45 to 4.85.", "Debye temperature: 326 K, from a mean speed of 2.99 km/s, which is over the single crystal's directions and weights the slowest waves most.", "Cahill's model gives 0.69 W/(m K) at 300 K for the conductivity that its lattice would have as a glass, which is roughly the least that it could have.", "In BEEF-vdW it is a metal, whose electrons carry and scatter heat, so Slack's estimate is left out."]}, "run_times": {"this_calculation": ["The learned potential PET-OMat, finite-difference Hessian to precondition DFT's relaxation, 5 runs (5 atoms): 10 to 11 s each on 4 vCPUs (AMD EPYC), summing to 52 s.", "VASP, BEEF-vdW relaxation in a fixed cell for the elastic constants, 5 runs (5 atoms, 2,890 k-points, spin-polarised): from 6.2 min (2 steps) to 52 min (3 steps) on 16 vCPUs, summing to 2.9 h.", "Together these used 46 vCPU-hours."]}}